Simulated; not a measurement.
{"formula": "Y4CoRu", "space_group": "C2/c", "property": "relaxed structure and formation energy", "method": {"name": "r²SCAN", "program": "dft", "known_error": "On magnetic metals in our tests, it missed measured formation enthalpies by 0.08 eV per atom and volumes by 2% on average. Its competing phases and elements may have used any of our builds. Put on one zero, their energies agreed within 0.13 meV per atom in nine of ten, but about one magnetic run in fifty ended in another state."}, "notes": ["A learned potential took the relaxation's first steps, and DFT finished it. No distortion of lower symmetry was looked for, except any that an order of spins or orbitals brings, so the crystal may be unstable against one.", "The hull is built from a list of measured and predicted phases of these elements, in the same method. Most of those were relaxed by a learned potential and then loosely by DFT, which in a few left the potential's cell as it was.", "In our tests the cohesive energies of 22 transition metals missed by 0.4 eV per atom on average, and a compound carries its elements' errors in proportion.", "The states at the Fermi level are averaged over about 0.1 eV.", "A label such as Y1 counts that element's sites, in the structure's order.", "The formation energy is relative to hcp Y (ferromagnetic in r²SCAN, unlike the real metal; the moments lower that metal by about 40 meV per Y atom), ferromagnetic fcc Co (lower in r²SCAN than its usual form) and hcp Ru.", "Our list of phases has no other structure of this formula, so none was compared.", "r²SCAN puts the magnetic metals Cr, Fe and Co too low in energy beside many of their compounds, so one that has been made can seem unstable, most of all where that element is among its competing phases. In our tests, the formation energies of CoSb, Co₂P, Zr₂Co, HfCo₂, FeGe, FeSi and Cr₃Si lay about 0.1 to 0.2 eV per atom above measured ones, but those of Pt's alloys with Cr or Fe (CrPt₃, FePt, FePt₃ and Fe₃Pt) lay about as far below.", "r²SCAN can give a metal moments that are too large, or that the real one lacks, and can choose the wrong order."], "caution": "Some of these results are doubtful; see the notes after them.", "structure": {"cell": {"a": 8.916, "b": 12.958, "c": 6.284, "beta": 125.38}, "sites": [["Y", "8f", 0.1322, 0.1779, 0.0995], ["Y", "8f", 0.1983, 0.4389, 0.2639], ["Co", "4e", 0, 0.0013, 0.25], ["Ru", "4e", 0, 0.6353, 0.25]], "relaxed_in": "r²SCAN", "before_relaxation": {"source": "a calculated one from the Alexandria database", "space_group": "C2/c", "cell": {"a": 8.857, "b": 13.055, "c": 6.165, "beta": 124.47}, "sites": [["Y", "8f", 0.131, 0.1796, 0.1002], ["Y", "8f", 0.1994, 0.4387, 0.272], ["Co", "4e", 0, 0.0002, 0.25], ["Ru", "4e", 0, 0.6351, 0.25]]}}, "values": {"formation_energy_eV_per_atom": -0.162, "energy_above_hull_meV_per_atom": 72, "cohesive_energy_eV_per_atom": 4.75, "band_gap_eV": 0.0, "states_at_fermi_level_per_eV_per_atom": 0.72, "unenhanced_sommerfeld_coefficient_mJ_per_K2_per_mol_of_atoms": 1.7, "density_g_per_cm3": 5.78, "volume_Å3_per_atom": 24.67, "magnetic_order": "ferrimagnetic", "kind_of_order_is_decided_in_this_method": false, "net_moment_μB_per_formula_unit": 0.12, "dimensions_of_bonding": 3, "is_polar": false, "nearest_neighbours_Å": {"Y–Co": 2.77, "Y–Ru": 2.81}, "neighbours": {"Y1": "2 Ru at 2.89 and 3.01 Å, 2 Co at 2.93 and 2.97 Å and 8 Y at 3.33 to 3.78 Å", "Y2": "2 Co at 2.77 and 2.86 Å, 2 Ru at 2.81 and 3.07 Å and 9 Y at 3.33 to 3.71 Å", "Co": "8 Y at 2.77 to 2.97 Å and 2 Co at 3.14 Å", "Ru": "8 Y at 2.81 to 3.07 Å"}, "lowest_mixture_of_other_formulas": [{"formula": "Y3Ru", "space_group": "Pnma", "share_of_atoms": 0.667, "formation_energy_eV_per_atom": -0.293, "structure_is_from": "the Materials Project"}, {"formula": "YCo", "space_group": "R-3m", "share_of_atoms": 0.333, "formation_energy_eV_per_atom": -0.116, "structure_is_from": "the Materials Project"}], "energy_above_that_mixture_meV_per_atom": 72}, "notes_on_the_results": {"notes": ["The magnetic order is undecided, since the lowest states are too close to rank with confidence."]}, "run_times": {"relaxation_and_ground_state": ["The learned potential PET-OMat, first guess at the structure, which DFT may not use (12 atoms): 11 s on 4 vCPUs (AMD EPYC).", "r²SCAN single point (12 atoms, 36 k-points, spin-polarised): 20 s on 4 vCPUs (AMD EPYC).", "r²SCAN single point, 19 runs: from 9 s (12 atoms, 175 k-points, light settings) to 2.2 min (48 atoms, 48 k-points, spin-polarised, light settings) on 16 vCPUs (AMD EPYC), summing to 13 min.", "r²SCAN relaxation, 2 runs (spin-polarised): 46 s (12 atoms, 120 k-points, 6 steps) and 1.7 min (24 atoms, 80 k-points, 5 steps) on 16 vCPUs (AMD EPYC).", "r²SCAN single point with band energies (12 atoms, 336 k-points, bands at 233 k-points, spin-polarised): 88 s on 16 vCPUs (Intel Xeon).", "Together these used 4.6 vCPU-hours."]}}